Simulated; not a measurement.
{"formula": "Al", "space_group": "Fm-3m", "property": "sound speeds, the Debye temperature, and rough estimates of the thermal conductivity", "method": {"name": "Christoffel's equation for sound, starting from the crystal as relaxed in r²SCAN", "program": "dft", "run_in": "r²SCAN", "by_quantity": ["Debye temperature, longitudinal speed of sound, transverse speed of sound: r²SCAN, from the elastic constants"], "in_general": "The elastic constants, from strained cells in the ground state's own method, give the speeds and the Debye temperature. Cahill's model gives the conductivity of a glass, and Slack's formula a rough one for the crystal, with no scattering calculated and the anharmonicity guessed from Poisson's ratio. In our test on 51 measured crystals, with r²SCAN's elastic constants, Slack's was typically off by a factor of 2.6, either way. The ground state's own program gives the stresses. Our own scripts fit the elastic constants to them, and apply the published formulas."}, "structure": {"cell": {"a": 3.993}, "sites": [["Al", "4a", 0, 0, 0]], "relaxed_in": "r²SCAN", "starting_structure": "a measured one from the Crystallography Open Database"}, "values": {"longitudinal_sound_speed_of_a_polycrystal_in_km/s": 7.33, "shear_sound_speed_of_a_polycrystal_in_km/s": 3.93, "Debye_mean_of_the_sound_speeds_in_km/s": 4.38, "highest_sound_speed_in_any_direction_in_km/s": 7.46, "lowest_sound_speed_in_any_direction_in_km/s": 3.68, "acoustic_impedance_of_a_polycrystal_in_MRayl": 20.6, "Debye_temperature_from_the_elastic_constants_in_K": 519, "least_lattice_thermal_conductivity_at_300_K_by_Cahill's_model_in_W/(m_K)": 1.1, "lattice_thermal_conductivity_at_300_K_by_Slack's_formula_in_W/(m_K)": null}, "notes_on_the_results": {"notes": ["Sound, from the elastic constants by the DFT code's r²SCAN: in a polycrystal 7.33 km/s lengthwise and 3.93 in shear, from a bulk modulus of 93.5 GPa, a shear modulus of 43.4 GPa and a density of 2.82 g/cm³. Its acoustic impedance is 20.6 MRayl.", "The three waves' speeds in km/s are 7.16, 4.10 and 4.10 along a. Over all directions they range from 3.68 to 7.46.", "Debye temperature: 519 K, from a mean speed of 4.38 km/s, which is over the single crystal's directions and weights the slowest waves most.", "Cahill's model gives 1.10 W/(m K) at 300 K for the conductivity that its lattice would have as a glass, which is roughly the least that it could have.", "In r²SCAN it is a metal, whose electrons carry and scatter heat, so Slack's estimate is left out."]}, "run_times": {"this_calculation": ["r²SCAN relaxation in a fixed cell for the elastic constants, 2 runs (1 atom, 29×29×29 k-mesh, 1 step): 5 to 9 s each on 16 vCPUs."]}}